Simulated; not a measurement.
{"formula": "CaScTiIr2", "space_group": "I-4m2", "property": "orbital make-up of the electronic states", "method": {"name": "r²SCAN, with Löwdin's projections of the states", "program": "our DFT code", "known_error": "In our tests on 61 crystals, our DFT code and VASP agreed within 0.05 eV on a centre and 1 point on a share nine times in ten, but another choice of orbitals often changes a share by 10 to 60% of itself, and typically moves a centre by 0.1 eV, or by 0.3 for an early metal's d and 0.7 for a metal's p."}, "notes": ["Our DFT code projects the states on free atoms' orbitals, made orthogonal by Löwdin's method, and our own script averages over energy, so counts and shares are approximate.", "A shell's centre is the mean energy of the middle 80% of its filled states, over all its element's atoms, and its marks are the means around their 10% and 90% points. Its count includes its share of the bonds, so a formally empty shell has one too.", "Energies are from the Fermi level, and states are counted down to −12 eV, or −17 for Sc 3d and Ti 3d. A shell may have gaps between its marks, so its centre is a mean and needn't be a level. Weight in a distant band can pull a mark far out, and the centre too.", "Densities of states are of both spins, and are converged to about 5%, except beside narrow peaks and in dips. Those at the Fermi level are averaged over about 0.1 eV, so beside a steep edge they take in its tail.", "The rest of the states lies in shells that aren't named, such as most elements' outer s, or in no orbital, as between the atoms. Most metals' empty p shells aren't projected on, so their neighbours' counts and shares take in part of that weight.", "The empty d shell of Ca is projected on for the shares, and not for the counts.", "The d shells of Ca and Sc are wide enough to take in part of the neighbours' states, so their weight in the filled states and at the Fermi level can be too high.", "These states are calculated without spin–orbit coupling, which would split Ir 5d."], "values": {"filled_shells": {"Sc 3d": {"electrons_per_atom": 1.9, "centre_eV": -2.32, "lower_mark_eV": -3.8, "upper_mark_eV": -0.5}, "Ti 3d": {"electrons_per_atom": 2.8, "centre_eV": -2.1, "lower_mark_eV": -3.7, "upper_mark_eV": -0.4}, "Ir 5d": {"electrons_per_atom": 8.2, "centre_eV": -2.85, "lower_mark_eV": -3.9, "upper_mark_eV": -1.7}}, "states_at_the_fermi_level_per_eV_per_atom": 0.53, "mean_states_per_eV_per_atom_in_ranges_from_the_fermi_level": {"−1.5 to 0 eV": 0.48, "−0.3 to 0 eV": 0.48, "0 to 0.3 eV": 0.62, "0 to 1.5 eV": 0.75}, "shares_at_the_fermi_level_percent": {"Ti 3d": 35, "Sc 3d": 15, "Ir 5d": 15, "Ca 3d": 9, "the rest": 26}, "states_at_the_fermi_level_per_eV_per_atom_of_its_element": {"Ca 3d": 0.25, "Sc 3d": 0.39, "Ti 3d": 0.92, "Ir 5d": 0.19}}, "structure": {"cell": {"a": 4.27, "c": 11.17}, "sites": [["Ca", "2a", 0, 0, 0], ["Sc", "2c", 0, 0.5, 0.25], ["Ti", "2d", 0, 0.5, 0.75], ["Ir", "4e", 0, 0, 0.3848]], "relaxed_in": "r²SCAN", "starting_structure": "a calculated one from the Alexandria database"}, "ground_state": {"method": "r²SCAN", "program": "our DFT code", "energy_above_hull_meV_per_atom": 79, "magnetic_order": "none"}, "notes_on_the_results": {"notes": ["Within 1.5 eV of the Fermi level the density of states, per eV and atom and averaged over about 0.1 eV, is highest (1.05) at +1.00 eV. Within 1.5 eV of the Fermi level it is lowest (0.42) at −0.40 eV."]}, "run_times": {"this_property": ["Our DFT code, r²SCAN single point with density of states, 2 runs (5 atoms, 9×9×9 k-mesh, 17×17×17 k-mesh for the density of states): 77 to 79 s each on 4 vCPUs (Intel Xeon).", "Of these, the runs added for the analysis of the shells (methods run: r²SCAN) used 5.1 vCPU-minutes.", "Of these, the runs added for the analysis of the Fermi level (methods run: r²SCAN) used 5.3 vCPU-minutes.", "A calculation may also rest on runs that weren't added for it."]}}